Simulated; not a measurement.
{"formula": "Zr2NiAl", "space_group": "P-1", "property": "plasma frequency and Fermi velocity", "method": {"name": "r²SCAN", "program": "The DFT code and BoltzTraP2 26.3.1", "known_error": "In our tests on 28 metals, its plasma frequencies missed the measured ones by 13% in the median and were mostly too high, most of all in the magnets Fe and FeSn, at 1.7 and 2.6 times the measured."}, "notes": ["BoltzTraP2 interpolated the bands from 5852 irreducible k-points. The sums over the Fermi surface are at 300 K, without spin–orbit coupling. The plasma frequency is Drude's, unscreened. All electrons are taken to have one mean free path λ, which isn't calculated. Correlations that make electrons heavier are left out."], "values": {"plasma_frequency_eV": 2.64, "rms_fermi_velocity_1e5_m_per_s": 2.59, "resistivity_times_mean_free_path_1e-16_ohm_m2": 19.8, "lowest_plasma_frequency_eV": 2.21, "highest_plasma_frequency_eV": 3.12, "resistivity_times_mean_free_path_along_best_axis_1e-16_ohm_m2": 15.3, "resistivity_times_mean_free_path_along_worst_axis_1e-16_ohm_m2": 26.5}, "structure": {"cell": {"a": 5.036, "b": 5.514, "c": 5.564, "alpha": 106.09, "beta": 91.28, "gamma": 104.34}, "sites": [["Zr", "2i", 0.1509, 0.1232, 0.2696], ["Zr", "2i", 0.251, 0.5229, 0.8566], ["Ni", "2i", 0.3792, 0.0502, 0.8235], ["Al", "2i", 0.308, 0.7086, 0.412]], "relaxed_in": "r²SCAN", "starting_structure": "a calculated one from the Alexandria database"}, "ground_state": {"method": "r²SCAN", "program": "dft", "energy_above_hull_meV_per_atom": 56, "magnetic_order": "none"}, "notes_on_the_results": {"notes": ["The plasma frequency is 3.12 eV at 3° from the normal to the bc plane, 2.51 at 13° from the normal to the ac plane and 2.21 at 2° from c, with a root mean square of 2.64. On their own k-mesh, these sums have 0.71 states per eV and atom at the Fermi level.", "The resistivity times λ is 15.3 × 10⁻¹⁶ Ω m² at 2° from the normal to the bc plane, 20.7 at 14° from the normal to the ac plane and 26.5 at 2° from c, with a harmonic mean of 19.8."]}, "run_times": {"this_property": ["r²SCAN single point with band energies, 11 runs (8 atoms, 336 k-points): from 14 s (bands at 281 k-points) to 27 s (bands at 1,463 k-points) on 16 vCPUs (AMD EPYC), summing to 3.6 min.", "BoltzTraP2, band interpolation and Boltzmann transport, 3 runs (8 atoms, 6 bands): from 4 s (281 irreducible k-points) to 23 s (2,100 irreducible k-points) on 4 vCPUs (AMD EPYC), summing to 32 s.", "BoltzTraP2, band interpolation and Boltzmann transport (8 atoms, 6 bands, 5,852 irreducible k-points): 65 s on 32 vCPUs (AMD EPYC).", "Together these used 95 vCPU-minutes."]}}